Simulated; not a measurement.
{"formula": "Fe6Si5", "space_group": "C2/m", "property": "electric field gradients and quadrupole couplings", "method": {"name": "r²SCAN", "program": "dft", "known_error": "In our tests on 74 crystals, none a known magnet or with a U, 83 quadrupole couplings lay typically 10% from the measured ones, but small ones can be far off, and in four salts with nearly degenerate d orbitals Fe's Mössbauer splittings were mostly 1.6 to 3 times too large."}, "notes": ["The gradients are for atoms at rest. Vzz is the tensor's principal value of largest size. A site's number counts its element's sites in the structure's order.", "The gradients are those of the magnetic state, whose order, uneven filling of the orbitals or slight distortion can give a site a gradient or an asymmetry that the structure's symmetry forbids. Where it makes a site's atoms differ, the largest is given.", "The remaining notes are on the crystal's structure and ground state.", "r²SCAN puts the magnetic metals Cr, Fe and Co too low in energy beside many of their compounds, so one that has been made can seem unstable, most of all where that element is among its competing phases.", "r²SCAN can give a metal moments that are too large, or that the real one lacks, and can choose the wrong order."], "caution": "Some of these results are doubtful; see the notes after them.", "structure": {"cell": {"a": 9.455, "b": 7.615, "c": 7.555, "beta": 109.43}, "sites": [["Fe", "4e", 0.25, 0.25, 0], ["Fe", "4g", 0, 0.2492, 0], ["Fe", "4i", 0.0728, 0, 0.774], ["Fe", "4i", 0.3761, 0, 0.4857], ["Fe", "8j", 0.2078, 0.2552, 0.3239], ["Si", "4i", 0.1325, 0, 0.4986], ["Si", "4i", 0.1593, 0, 0.1235], ["Si", "4i", 0.3517, 0, 0.9019], ["Si", "8j", 0.0509, 0.3053, 0.7136]], "relaxed_in": "r²SCAN", "starting_structure": "a guess, made by putting other elements into another crystal's structure, and relaxing or resizing it with learned potentials"}, "values": {"sites": {"Fe1": {"Vzz_1e21_V_per_m2": -2.97, "asymmetry": 0.48, "Vzz_axis": "at 27° to its shortest bond (to Fe)"}, "Fe2": {"Vzz_1e21_V_per_m2": -2.53, "asymmetry": 0.62, "Vzz_axis": "along a (towards a neighbouring Fe)"}, "Fe3": {"Vzz_1e21_V_per_m2": -3.75, "asymmetry": 0.66, "Vzz_axis": "towards a neighbouring Si"}, "Fe4": {"Vzz_1e21_V_per_m2": -4.41, "asymmetry": 0.9, "Vzz_axis": "along its bonds to Fe and Si"}, "Fe5": {"Vzz_1e21_V_per_m2": 5.84, "asymmetry": 0.36, "Vzz_axis": "at 53° to its shortest bond (to Si)"}, "Si1": {"Vzz_1e21_V_per_m2": 2.96, "asymmetry": 0.36}, "Si2": {"Vzz_1e21_V_per_m2": -4.69, "asymmetry": 0.54}, "Si3": {"Vzz_1e21_V_per_m2": -5.93, "asymmetry": 0.74}, "Si4": {"Vzz_1e21_V_per_m2": 4.84, "asymmetry": 0.43}}}, "ground_state": {"method": "r²SCAN", "program": "dft", "energy_above_hull_meV_per_atom": 77, "magnetic_order": "ferromagnetic"}, "notes_on_the_results": {"notes": ["By Löwdin's projections, Fe3's d orbitals hold 7.06 electrons, and dxy + dx²−y² − (dxz + dyz)/2 − dz² is −0.06, with z along the axis of Vzz; Fe4's d orbitals hold 6.91 electrons, and dxy + dx²−y² − (dxz + dyz)/2 − dz² is −0.07, with z along the axis of Vzz; Fe5's d orbitals hold 6.88 electrons, and dxy + dx²−y² − (dxz + dyz)/2 − dz² is +0.08, with z along the axis of Vzz. These counts move charge from anions to cations, so they compare only between sites with like neighbours, and to about 0.03 electron. A positive imbalance makes Vzz more positive, but uneven p orbitals, which aren't counted, often outweigh it.", "At Si1, Si2, Si3 and Si4, a coarser mesh of k-points may change the gradient by up to a quarter, or by 0.04 × 10²¹ V/m² where it is small.", "Where the asymmetry is near 1, Vzz's sign and axis say little."]}, "run_times": {"this_property": ["r²SCAN single point with electric field gradients, 2 runs (22 atoms, spin-polarised): 2.0 min (384 k-points) and 3.3 min (784 k-points) on 16 vCPUs (AMD EPYC).", "r²SCAN single point (22 atoms, 384 k-points, spin-polarised): 2.5 min on 16 vCPUs (AMD EPYC).", "Together these used 2.1 vCPU-hours."]}}